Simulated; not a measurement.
{"step": "CH2NH2* → CHNH2* + H*", "face": "CoAl(110)", "about": "Part of a network of reactions for the thermal atomic layer deposition of CoAl on itself. The slab was cut from the crystal at rev-vdW-DF2's lattice (a = 2.839 Å), and is 6.2 Å thick, with its lowest 50% of atoms held and Al and Co outermost. It's the face that NiAl and RhAl have lowest in rev-vdW-DF2, and its surface energy is 5% above that of CoAl's own lowest, (210), at the middle of the film's range of chemical potentials. In rev-vdW-DF2's tests of this slab with Cl, CO and an adatom, a finer k-mesh than the energies' moved an energy of adsorption by up to 0.02 eV (0.8%), a wider cell (where the site was the same) by 0.006 eV (0.3%), and more held layers by 0.04 eV (1.9%), where the percentages are of those energies' mean size. The clean slab has no moment in rev-vdW-DF2, but r²SCAN+rVV10 has a magnetic state that is 41 meV an atom lower, which isn't used.", "method": "Plane-wave PAW DFT in our DFT code. rev-vdW-DF2 made the structures and vibrations, from starts that learned potentials proposed, and r²SCAN+rVV10, optB88-vdW and RPBE are single points on those structures. optB88-vdW is close kin to rev-vdW-DF2, so their agreement shows little, and RPBE has no dispersion, so it binds large fragments too weakly. A star marks what is adsorbed. Each fragment is alone in its cell on a clean face, where a film that grows is crowded and rough. Energies are electronic, with no zero-point energy unless they say so. The slab is Al32Co32, with its lowest 32 atoms held, in a cell of 0.91 nm² by 22.5 Å, with a dipole correction. Its k-mesh is 2×2 shifted for structures and 3×3 shifted for energies, which are extrapolated from a Gaussian smearing of 0.2 eV. Each energy had a search for lower electronic states. rev-vdW-DF2's also tested for a magnet, and the other methods have spin only where it found one. Wavenumbers are with the slab held still, so by the reduced mass the stretch of a bond to one of its atoms is too low, by up to about half where that atom is much the lighter. Reactants and products are each at their lowest found, and apart, from runs that aren't among those timed here. Atoms count as bonded within 1.22 times the sum of their covalent radii plus 0.1 Å, and hollows of different stacking aren't told apart.", "search": "The learned potential PET-MAD began 18 scans and 40 guesses with the bonds half made, and refined the lowest, which it also tried at 24 other places. Another learned potential climbed from 32 copies of the lowest tops. DFT tried 2 of the lowest paths, and a lower one may exist. Moves between sites and conformers are taken to be faster than the step. One calculator jumped between all these structures, which is the likely cause of any warning on its trajectory's energy.", "known_errors": ["Against 15 barriers of small molecules on Ru, Rh, Ir and NiAl, derived from measurements (three are those of functionals that match molecular beams, one of them RPBE), the mean absolute error was 0.41 eV (46% of the mean size) in rev-vdW-DF2, 0.50 (55%) in r²SCAN+rVV10, 0.35 (39%) in optB88-vdW and 0.16 (18%) in RPBE. On average rev-vdW-DF2 put the 7 from the gas 0.56 eV (77%) too low, the 5 splittings on the surface 0.29 eV (31%) too low and the 3 recombinations 0.28 eV (22%) too high. In rev-vdW-DF2, 29 differences between them of over 0.2 eV (0.87 on average) were 58% off, and 86% had the right sign. So rev-vdW-DF2 missed our pass mark (0.2 eV and 25%, with differences under 50% off and 85% right in sign). RPBE met it. Trends between faces are barely tested. No measured case had a halogen, a precursor or a large ligand, or was on Mo or a silicide.", "A random 162 steps were searched again on PET-MAD alone, about three times as hard and from another seed. In rev-vdW-DF2 its top was over 0.1 eV lower (about 14% of a typical barrier) in 24, and that much higher in 11. Only 10 of the lower ones were converged saddles that lead to the products, and those were at most 0.5 eV lower.", "As a test of the program alone, VASP made r²SCAN+rVV10 single points on the same structures for 1099 steps of smaller fragments without spin. Its barriers differed from our DFT code's by a mean 0.004 eV (0.6% of their mean size), and by at most 0.03."], "outcome": "The top is a saddle that was converged on DFT's forces, with a negative curvature along its mode. DFT relaxations from its two sides gave the structures before and after it. Those could stop at 0.05 eV/Å, so either may be a shelf and no true minimum.", "top_above_the_reactants_eV": {"rev-vdW-DF2": 0.21, "r²SCAN+rVV10": 0.23, "optB88-vdW": 0.24, "RPBE": 0.24, "range": "0.03 eV, 13% of their mean size (0.03 eV without RPBE)"}, "reaction_energy_eV": {"rev-vdW-DF2": -0.33, "r²SCAN+rVV10": -0.45, "optB88-vdW": -0.25, "RPBE": -0.26, "range": "0.20 eV, 62% of their mean size (0.20 eV without RPBE)", "signs": "agree"}, "rates": {"about": "By transition-state theory, at kT/h over the highest in free energy of the top and the two sides, with no tunnelling, diffusion or count of equivalent paths. Where two fragments meet, a constant is per site, and is to be multiplied by both coverages. The adsorbate's atoms vibrate harmonically on a rigid slab, with imaginary modes and those under 50 cm⁻¹ raised to that, which understates the entropy of what is loosely bound.", "°C": [200, 300, 400], "forward": {"rev-vdW-DF2_zero_point_change_to_the_top_eV": -0.11, "rev-vdW-DF2_prefactor_over_the_top_at_300_°C_per_s": "9.4e+12", "log10_rate_constant_per_s": {"rev-vdW-DF2": [11.9, 12.1, 12.3], "r²SCAN+rVV10": [11.6, 11.9, 12.2], "optB88-vdW": [11.5, 11.8, 12.1], "RPBE": [11.5, 11.8, 12.1], "range": [0.4, 0.3, 0.2], "range_without_RPBE": [0.4, 0.3, 0.2]}}, "backward": {"rev-vdW-DF2_zero_point_change_to_the_top_eV": 0.0, "rev-vdW-DF2_prefactor_over_the_top_at_300_°C_per_s": "7.9e+12", "log10_rate_constant_per_s": {"rev-vdW-DF2": [7.1, 8.2, 8.9], "r²SCAN+rVV10": [5.6, 6.9, 7.8], "optB88-vdW": [7.6, 8.6, 9.2], "RPBE": [7.5, 8.5, 9.2], "range": [2.0, 1.7, 1.4], "range_without_RPBE": [2.0, 1.7, 1.4]}}}, "in_rev-vdW-DF2": {"apart": {"CH2NH2*": "C to 1 Al and 2 Co; H to 1 Co; N to 1 Al", "CHNH2*": "C to 1 Al and 2 Co; N to 1 Co", "H*": "H to 2 Co"}, "along_the_path": {"before": {"eV_against_the_top_on_the_structures_mesh": -0.21, "parting_C1–H3_Å": 1.18, "bonded": "C to 1 Al and 2 Co; H to 1 Co; N to 1 Al"}, "top": {"eV_against_the_top_on_the_structures_mesh": 0.0, "parting_C1–H3_Å": 1.63, "bonded": "C to 1 Al and 2 Co; H to 1 Co; N to 1 Al"}, "after": {"eV_against_the_top_on_the_structures_mesh": -0.47, "parting_C1–H3_Å": 2.86, "bonded": "C to 1 Al and 2 Co; H to 2 Co; N to 1 Al"}}, "at_the_top": {"bonds_to_the_slab_Å": {"C1–Co(s)": [1.97, 2.02], "C1–Al(s)": [2.42], "H3–Co(s)": [1.51], "N4–Al(s)": [2.01]}, "own_bonds_Å": {"C1–H2": 1.1, "C1–N4": 1.51, "N4–H5": 1.03, "N4–H6": 1.03}, "bader_charge_e": -0.67, "bader_charges_e": {"C1": -0.16, "H2": 0.02, "H3": -0.09, "N4": -1.17, "H5": 0.36, "H6": 0.37}, "work_function_eV": {"clean": 5.0, "with_it": 4.12}, "d_band_centre_of_the_bonded_atoms_when_clean_eV": -0.72, "largest_move_of_a_slab_atom_Å": 0.19, "wavenumbers_cm-1": "706i 177 201 327 386 479 526 609 840 914 972 1080 1252 1530 1915 2924 3274 3373", "structure_Å": "C1 0.00 0.00 1.42; H2 -0.67 0.32 2.23; H3 0.70 1.47 1.43; N4 1.15 -0.78 2.00; H5 1.77 -0.22 2.60; H6 0.82 -1.59 2.54; Al(s) 1.67 -1.14 0.09; Co(s) -0.86 -0.90 -0.10; Co(s) 0.64 1.23 -0.05"}}, "run_times": ["a search for a fragment's poses with the learned potential PET-MAD (70 atoms): 149 s on 16 vCPUs (AMD EPYC).", "a search for a step's saddles with the learned potential PET-MAD (70 atoms): 580 s on 16 vCPUs (AMD EPYC).", "rev-vdW-DF2 search for a saddle and its ends in our DFT code, with the learned potential PET-MAD choosing the steps (70 atoms): 389 s on 16 vCPUs (AMD EPYC).", "rev-vdW-DF2 relaxation of a slab in our DFT code (64 atoms): 17 s on 16 vCPUs (AMD EPYC).", "rev-vdW-DF2 single point on a slab in our DFT code, with a search for lower electronic states, 3 runs (64 to 70 atoms): 11 to 419 s each on 16 vCPUs (AMD EPYC).", "r²SCAN+rVV10 single point on a slab in our DFT code, with a search for lower electronic states, 2 runs (64 to 70 atoms): 62 to 109 s each on 16 vCPUs (AMD EPYC).", "optB88-vdW single point on a slab in our DFT code, with a search for lower electronic states, 2 runs (64 to 70 atoms): 23 to 33 s each on 16 vCPUs (AMD EPYC).", "RPBE single point on a slab in our DFT code, with a search for lower electronic states, 2 runs (64 to 70 atoms): 15 to 30 s each on 16 vCPUs (AMD EPYC, Intel Xeon).", "searches for saddles and their ends with a learned potential, and not DFT (70 atoms): 16 s on one shared H100.", "rev-vdW-DF2 force constants of an adsorbate by finite differences in our DFT code (70 atoms): 404 s on 16 vCPUs (AMD EPYC)."]}